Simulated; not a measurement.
{"formula": "Pt3Ag4", "space_group": "C2/m", "property": "plasma frequency and Fermi velocity", "method": {"name": "r²SCAN", "program": "The DFT code and BoltzTraP2 26.3.1", "known_error": "In our tests on 28 metals, its plasma frequencies missed the measured ones by 13% in the median and were mostly too high, most of all in the magnets Fe and FeSn, at 1.7 and 2.6 times the measured."}, "notes": ["BoltzTraP2 interpolated the bands from 514 irreducible k-points. The sums over the Fermi surface are at 300 K, without spin–orbit coupling. The plasma frequency is Drude's, unscreened. All electrons are taken to have one mean free path λ, which isn't calculated. Correlations that make electrons heavier are left out."], "structure": {"cell": {"a": 12.488, "b": 2.805, "c": 6.96, "beta": 110.84}, "sites": [["Pt", "2a", 0, 0, 0], ["Pt", "4i", 0.4306, 0, 0.2715], ["Ag", "4i", 0.1403, 0, 0.4386], ["Ag", "4i", 0.2845, 0, 0.8519]], "relaxed_in": "r²SCAN", "starting_structure": "a calculated one from the Alexandria database"}, "values": {"plasma_frequency_eV": 5.36, "rms_fermi_velocity_1e5_m_per_s": 6.6, "resistivity_times_mean_free_path_1e-16_ohm_m2": 12.3, "lowest_plasma_frequency_eV": 4.25, "highest_plasma_frequency_eV": 6.44, "resistivity_times_mean_free_path_along_best_axis_1e-16_ohm_m2": 8.76, "resistivity_times_mean_free_path_along_worst_axis_1e-16_ohm_m2": 20.1}, "ground_state": {"method": "r²SCAN", "program": "dft", "energy_above_hull_meV_per_atom": 30, "magnetic_order": "none"}, "notes_on_the_results": {"notes": ["The plasma frequency is 6.44 eV along b, 5.17 at 13° from c and 4.25 at 13° from the normal to the bc plane, with a root mean square of 5.36. On their own k-mesh, these sums have 0.41 states per eV and atom at the Fermi level.", "The resistivity times λ is 8.76 × 10⁻¹⁶ Ω m² along b, 12.7 at 12° from c and 20.1 at 12° from the normal to the bc plane, with a harmonic mean of 12.3."]}, "run_times": {"this_property": ["r²SCAN single point with band energies, 3 runs (7 atoms, 450 k-points): from 8 s (bands at 181 k-points) to 12 s (bands at 514 k-points) on 16 vCPUs (AMD EPYC), summing to 31 s.", "BoltzTraP2, band interpolation and Boltzmann transport, 2 runs (7 atoms, 8 bands): 13 s (514 irreducible k-points) and 15 s (181 irreducible k-points) on 4 vCPUs (AMD EPYC).", "Together these used 10 vCPU-minutes."]}}